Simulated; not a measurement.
{"formula": "Sc2Rh5Ge", "space_group": "Pbam", "property": "Bader charges", "method": {"name": "r²SCAN, with Bader's analysis of the density", "program": "our DFT code", "known_error": "In our tests on over 100 crystals, our DFT code's and VASP's mean charges of an element differed by 0.01 e in the median, and by about 0.3 e at most, in perchlorates, where our DFT code's match a calculation with all the electrons."}, "notes": ["Sites are numbered by element in the order of the structure's list, and are given only where an element's atoms differ by 0.05 e or more.", "A Bader charge is not an oxidation state: in a salt it's usually smaller, and in an alloy it also counts how the atoms share the space.", "Our own script averages the atoms' charges, and gives any maximum of the density on a bond between two like atoms of a non-metal or metalloid to those atoms.", "Electrons between the atoms, as in an electride, count as an atom's unless the density has a maximum there."], "values": {"mean_charges_e": {"Sc": 1.59, "Rh": -0.67, "Ge": 0.18}, "charges_of_unlike_sites_e": {"Rh1": -0.67, "Rh2": -0.71, "Rh3": -0.64}, "mean_basin_volumes_Å3": {"Sc": 9.2, "Rh": 17.2, "Ge": 13.6}}, "structure": {"cell": {"a": 5.448, "b": 10.718, "c": 4.05}, "sites": [["Sc", "4g", 0.1762, 0.1399, 0], ["Rh", "2b", 0, 0, 0.5], ["Rh", "4g", 0.1818, 0.3931, 0], ["Rh", "4h", 0.0727, 0.745, 0.5], ["Ge", "2d", 0, 0.5, 0.5]], "relaxed_in": "r²SCAN", "starting_structure": "a calculated one from the Alexandria database"}, "ground_state": {"method": "r²SCAN", "program": "our DFT code", "energy_above_hull_meV_per_atom": 0, "magnetic_order": "none"}, "run_times": {"this_property": ["Our DFT code, r²SCAN single point with Bader charges (16 atoms, 378 k-points): 27 s on 16 vCPUs (Intel Xeon)."]}}